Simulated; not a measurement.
{"formula": "HoAuIn", "space_group": "P-62m", "property": "phonon-limited electrical resistivity", "method": {"name": "Harmonic phonons and their coupling to the electrons by linear response in r²SCAN, without spin–orbit coupling, and then the Boltzmann equation, whose result our own script scales to the converged plasma energy", "program": "our DFT code", "known_error": "In our tests it gave 0.35 to 1.6 times the measured resistivities of 37 compounds, and typically 0.85 times, but no crystal in those tests has 4f moments."}, "notes": ["The mesh of phonons stands for a supercell 15 Å wide. The electrons' smearing of 0.4 eV, with which the phonons were calculated, can hide a weak charge-density wave. For the sums over the Fermi surface, the phonons and their coupling were interpolated onto a much denser mesh.", "The resistivity that is given without an axis is the inverse of the conductivity's mean over directions, the mean free path is a mean too, and the plasma energy a root mean square.", "The 4f moments of Ho, which would scatter the carriers too, are left out. Spin–orbit coupling is left out, which may matter with Au.", "In our tests on 20 superconductors, λ in r²SCAN was typically 1.5 times the value inferred from experiment.", "The remaining notes are on the crystal's structure and ground state.", "Ho is calculated as trivalent, with its 4f electrons held in the core, so their moment and levels are left out. Its PAW file is pslibrary's, regenerated with an added f projector that was set by agreement with VASP.", "The ground state's values with spin–orbit coupling are our DFT code's without it, plus the changes that VASP finds in r²SCAN, since our DFT code can't add it with our PAW files that hold 4f electrons in the core."], "caution": "The crystal's structure or ground state is in some doubt; see the notes after the results.", "values": {"resistivity_300K_microohm_cm": 39, "resistivity_by_axis_300K_microohm_cm": {"a": 110, "c": 17}, "resistivity_rise_300K_percent_per_K": 0.34, "resistivity_77K_microohm_cm": 8.8, "resistivity_of_8nm_wire_along_best_of_three_axes_300K_microohm_cm": 21, "current_weighted_mean_free_path_300K_nm": 7.4, "drude_lifetime_300K_fs": 10, "electronic_thermal_conductivity_by_wiedemann_franz_300K_W_per_m_K": 19, "plasma_energy_eV": 3.5, "plasma_energy_by_axis_eV": {"a": 1.7, "c": 5.5}, "root_mean_square_fermi_speed_1e6_m_per_s": 0.58, "states_of_both_spins_at_fermi_level_per_eV_per_atom": 0.31, "electron_phonon_coupling_lambda": 0.31, "transport_electron_phonon_coupling": 0.42, "phonon_energy_below_which_half_of_the_transport_coupling_lies_meV": 7.3, "phonon_energy_below_which_half_of_the_resistivity_at_77K_lies_meV": 6.8}, "structure": {"cell": {"a": 7.719, "c": 3.901}, "sites": [["Ho", "3f", 0.403, 0, 0], ["Au", "1a", 0, 0, 0], ["Au", "2d", "1/3", "2/3", 0.5], ["In", "3g", 0.7371, 0, 0.5]], "relaxed_in": "r²SCAN", "starting_structure": "a measured one from the Crystallography Open Database"}, "ground_state": {"method": "r²SCAN", "program": "our DFT code", "energy_above_hull_meV_per_atom": 0, "magnetic_order_without_4f_moments": "none"}, "notes_on_the_results": {"notes": ["In μΩ cm, the resistivity is 1207 times the transport coupling, λ_tr, over the square of the plasma energy in eV, times 0.99 for how fully 300 K excites the phonons, and times 0.93 for the rest: the current favours the states that scatter least, and the bands change within kT of the Fermi level. The rise with temperature and the value at 77 K are by Ziman's formula, which at 77 K lay 10 to 80% above the full Boltzmann equation in our tests.", "The wire is a square one along c, the best of three directions at right angles, whose walls scatter every electron diffusely. Wires in other directions may differ: in our two tests on cubic metals, they gave up to 7% more in NiAl, and about twice as much in ReO₃.", "The mean free path isn't scaled to the converged plasma energy, and its convergence with the mesh for the Fermi surface wasn't checked. With an eighth of the points on the mesh for the Fermi surface, the resistivity comes out 2% lower, and changes by up to 2% along single directions, and the wire's differs by 1%. The full mesh's density of states is within 3% of the converged one. There were 2 runs, in which the phonons' mesh, the k-points and the Fermi surface's mesh stood for supercells of the following widths. At 12, 35 and 94 Å, the softest phonons depended much on their interpolation, and λ was 0.31. The run at 15, 31 and 93 Å gave this result.", "The remaining notes are on the crystal's structure and ground state.", "Learned potentials relaxed some other structures of this formula and put them higher, and DFT didn't calculate them, so one may still be lower."]}, "run_times": {"this_property": ["Our DFT code, r²SCAN single point, 2 runs (9 atoms): 11 s (54 k-points) and 48 s (637 k-points) on 4 vCPUs (Intel Xeon).", "Our DFT code, r²SCAN relaxation (9 atoms, 250 k-points, 6 steps): 40 s on 4 vCPUs (Intel Xeon).", "Our DFT code, r²SCAN relaxation (9 atoms, 637 k-points, 5 steps): 11 s on 16 vCPUs (AMD EPYC).", "Our DFT code, r²SCAN DFPT electron–phonon coupling with its ground state, Boltzmann resistivity and Eliashberg equations, 2 runs (9 atoms): 17 min (128 k-points, 16-point q-mesh, 3,456-point fine k- and q-mesh) and 17 min (324 k-points, 12-point q-mesh, 6,144-point fine k- and q-mesh) on 60 vCPUs (Intel Xeon).", "Together these used 34 vCPU-hours."]}}